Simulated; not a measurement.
{"formula": "BiAsSe3", "space_group": "P2_1/m", "property": "dielectric response", "method": {"name": "r²SCAN perturbation theory for the field, and r²SCAN+rVV10 finite displacements for the vibrations, at 0 K", "program": "dft", "known_error": "In our tests of r²SCAN on salts of Pb or Bi, without spin–orbit coupling, the electronic permittivity was typically 26% too low where it was over 10 (6 crystals)."}, "notes": ["The indices and the reflectance, at normal incidence, hold well below the gap and above the vibrations, and the polarisability is by Clausius and Mossotti's relation. A single permittivity is a mean over directions, and the single index and the reflectance follow from the mean electronic permittivity. The principal indices are listed lowest first, and the birefringence is their spread.", "Tensors have x along a and y in the plane of a and b, and a Born tensor is that of the atom at its site's listed position, with a row for each direction of the field. An element's sites are numbered in the structure's order.", "The listed frequencies are harmonic, at Γ and transverse, with each degenerate set given once, and a negative one is imaginary. Stability away from Γ wasn't calculated.", "The remaining notes are on the crystal's structure and ground state.", "The ground state's two gaps alone don't show whether spin–orbit coupling has inverted the bands.", "Without spin–orbit coupling, the gap in r²SCAN+rVV10 of a compound of Pb, Bi or Po can be far wider than the real one, as it is in PbTe and Bi₂Te₃.", "With spin–orbit coupling a gap in r²SCAN+rVV10 is usually too narrow, unless the bands are inverted, so it needn't be nearer the real one than the gap without."], "caution": "Some of these results are doubtful; see the notes after them.", "values": {"static_permittivity": null, "electronic_permittivity": 17.8, "ionic_permittivity": null, "refractive_index": 4.22, "principal_refractive_indices": [3.344, 4.358, 4.822], "birefringence": 1.478, "reflectance_below_the_gap": 0.381, "electronic_polarisability_Å3_per_formula_unit": 27.1, "static_permittivity_tensor": null, "electronic_permittivity_tensor": [[12.3, 0, 2.7], [0, 23.3, 0], [2.7, 0, 17.9]], "born_charges_e": [{"site": "Bi", "mean": 5.41, "tensor": [[2.19, 0, 1.63], [0, 6.2, 0], [1.01, 0, 7.83]]}, {"site": "As", "mean": 4.9, "tensor": [[3.85, 0, 0.32], [0, 8.28, 0], [1.61, 0, 2.57]]}, {"site": "Se1", "mean": -2.74, "tensor": [[-2.31, 0, -0.61], [0, -3.86, 0], [-1.14, 0, -2.04]]}, {"site": "Se2", "mean": -3.07, "tensor": [[-2.05, 0, -0.62], [0, -3.54, 0], [-1.23, 0, -3.63]]}, {"site": "Se3", "mean": -4.5, "tensor": [[-1.68, 0, -0.72], [0, -7.08, 0], [-0.26, 0, -4.72]]}], "infrared_active_frequencies_cm-1": [-70, 39, 43, 53, 110, 119, 127, 138, 157, 167, 195, 246], "permittivity_that_each_adds": null, "other_optical_frequencies_cm-1": [-16, 34, 49, 77, 91, 91, 106, 117, 121, 141, 142, 161, 169, 178, 233], "highest_polar_longitudinal_frequency_cm-1": 252}, "structure": {"cell": {"a": 6.305, "b": 3.93, "c": 10.842, "beta": 96.2}, "sites": [["Bi", "2e", 0.1861, 0.25, 0.1335], ["As", "2e", 0.2596, 0.25, 0.4812], ["Se", "2e", 0.577, 0.25, 0.3692], ["Se", "2e", 0.7568, 0.25, 0.055], ["Se", "2e", 0.9303, 0.25, 0.6738]], "relaxed_in": "r²SCAN+rVV10", "starting_structure": "a calculated one from the Alexandria database"}, "ground_state": {"method": "r²SCAN+rVV10", "program": "dft", "energy_above_hull_meV_per_atom": 66, "magnetic_order": "none"}, "notes_on_the_results": {"notes": ["The least direct gap is only 0.88 eV in r²SCAN+rVV10, whose gaps are usually too narrow, and spin–orbit coupling is left out, so the electronic permittivity and the figures that follow from it may be far off.", "The static permittivity is too unsure to count as a result. A vibration at Γ is imaginary, at 70i cm⁻¹, so in r²SCAN+rVV10 the crystal would distort, unless zero-point motion or heat holds it. The ions' response holds only at a minimum. Moving the atoms along the vibration at 70i cm⁻¹ would lower the space group to P2_1. From the electrons and the real vibrations alone, the static permittivity would be 68.7 along b, and from 14.8 to 118 in the plane of a and c, with a mean of 67.2. That leaves out a polar vibration that came out imaginary or at zero, so a real crystal's value may be far higher for a field along that vibration's dipole.", "The lowest optical vibration's kinetic energy is 68% As and 32% Se, and the highest one's 61% As and 37% Se.", "By site, the lowest vibration's kinetic energy is 68% As and 25% Se3.", "Spin–orbit coupling more than halves the gap in r²SCAN+rVV10, so these values, which leave it out, may be far off.", "The structure's symmetry forbids piezoelectricity."]}, "run_times": {"this_property": ["r²SCAN+rVV10 finite-difference Γ-point phonons with their ground state (10 atoms, 80 k-points): 45 s on 16 vCPUs (AMD EPYC).", "r²SCAN DFPT permittivity and Born charges with their ground state (10 atoms, 80 k-points, 576-point k-mesh for the density and further k-points of its own for the field's response): 3.6 min on 16 vCPUs (AMD EPYC).", "Together these used 69 vCPU-minutes."]}}